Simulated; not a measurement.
{"formula": "Mg5Pd4Pt", "space_group": "P4/mmm", "property": "orbital make-up of the electronic states", "method": {"name": "r²SCAN, with Löwdin's projections of the states", "program": "our DFT code", "known_error": "In our tests on 61 crystals, our DFT code and VASP agreed within 0.05 eV on a centre and 1 point on a share nine times in ten, but another choice of orbitals often changes a share by 10 to 60% of itself, and typically moves a centre by 0.1 eV, or by 0.3 for an early metal's d and 0.7 for a metal's p."}, "notes": ["Our DFT code projects the states on free atoms' orbitals, made orthogonal by Löwdin's method, and our own script averages over energy, so counts and shares are approximate.", "A shell's centre is the mean energy of the middle 80% of its filled states, over all its element's atoms, and its marks are the means around their 10% and 90% points. Its count includes its share of the bonds, so a formally empty shell has one too.", "Energies are from the Fermi level, and states are counted down to −12 eV. A shell may have gaps between its marks, so its centre is a mean and needn't be a level. Weight in a distant band can pull a mark far out, and the centre too.", "Densities of states are of both spins, and are converged to about 5%, except beside narrow peaks and in dips. Those at the Fermi level are averaged over about 0.1 eV, so beside a steep edge they take in its tail.", "These states are calculated without spin–orbit coupling, which would split Pt 5d."], "caution": "Some of these results are doubtful; see the notes after them.", "structure": {"cell": {"a": 3.207, "c": 15.212}, "sites": [["Mg", "1a", 0, 0, 0], ["Mg", "2g", 0, 0, 0.2004], ["Mg", "2g", 0, 0, 0.4015], ["Pd", "2h", 0.5, 0.5, 0.1002], ["Pd", "2h", 0.5, 0.5, 0.3003], ["Pt", "1d", 0.5, 0.5, 0.5]], "relaxed_in": "r²SCAN", "starting_structure": "a calculated one from the Alexandria database"}, "values": {"filled_shells": {"Pd 4d": {"electrons_per_atom": 9.7, "centre_eV": -3.27, "lower_mark_eV": -4.5, "upper_mark_eV": -2.2}, "Pt 5d": {"electrons_per_atom": 9.4, "centre_eV": -3.39, "lower_mark_eV": -4.9, "upper_mark_eV": -2.0}}, "states_at_the_fermi_level_per_eV_per_atom": 0.32, "mean_states_per_eV_per_atom_in_ranges_from_the_fermi_level": {"−1.5 to 0 eV": 0.25, "−0.3 to 0 eV": 0.29, "0 to 0.3 eV": 0.35, "0 to 1.5 eV": 0.31}, "shares_at_the_fermi_level_percent": {"Pd 4d": 17, "Pt 5d": 7, "the rest": 75}, "states_at_the_fermi_level_per_eV_per_atom_of_its_element": {"Pd 4d": 0.14, "Pt 5d": 0.23}}, "ground_state": {"method": "r²SCAN", "program": "our DFT code", "energy_above_hull_meV_per_atom": 8, "magnetic_order": "none"}, "notes_on_the_results": {"notes": ["Within 1.5 eV of the Fermi level the density of states, per eV and atom and averaged over about 0.1 eV, is highest (0.39) at the lower end of that range. Within 1.5 eV of the Fermi level it is lowest (0.19) at −0.85 eV.", "The rest of the states lies in shells that aren't named, such as most elements' outer s, or in no orbital, as between the atoms. At the Fermi level it is so large that the named shells are a poor description. Most metals' empty p shells aren't projected on, so their neighbours' counts and shares take in part of that weight."]}, "run_times": {"this_property": ["Our DFT code, r²SCAN single point with density of states (10 atoms, 363 k-points, 2,000-point k-mesh for the density of states): 16 s on 16 vCPUs (AMD EPYC)."]}}